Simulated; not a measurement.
{"material": "amorphous Hf₀.₉P₀.₁O₂.₀₅ on monolayer MoS₂", "family": "amorphous insulators on monolayer channels", "design": {"channel": "MoS2", "host": "Hf", "guest": "P", "share": 0.1, "nitrogen": 0}, "what": "one periodic stack of amorphous Hf₀.₉P₀.₁O₂.₀₅ and monolayer MoS₂, with two interfaces", "formula": "Hf33Mo12H8O80P4S24", "method": "A stack is periodic, with one perfect trigonal prismatic sheet of 12 formula units between the two faces of a film of the insulator. The film was melted and quenched alone by the learned potential PET-MAD, with every mass set to 25 u, and four hydrogens on each face, which extra anions balance (two H₂O in an oxide). Restraints kept it within 21 Å, the anions apart, and each hydrogen on an anion near its face. That potential, with D3's dispersion, laid the sheet on the film and set the stack's height. Then r²SCAN+rVV10 relaxed its atoms for up to about eight steps at Γ, and r²SCAN at one other k-point lined up the sheet and the film's middle by the potentials at their atoms. The insulator's edges are medians over 6 cells of the glass alone, which PET-MAD quenched and r²SCAN relaxed. They are from PBE0 with 1/ε∞ of exact exchange, in one snapshot of PET-MAD's zero-point and 300 K vibrations. The sheet is cut from the 2H crystal, as r²SCAN+rVV10 relaxes that. Its edges are the free sheet's in HSE06, each moved as spin–orbit coupling moves r²SCAN's. The code is our DFT code, but for the crystal, the spin–orbit shifts and the glass's ε∞, which are VASP's.", "check_against_measurements": {"summary": "This method failed its check, against 20 barriers for holes by photoemission on MoS₂ and WS₂ of one or more layers. A change of insulator was 1.31 eV off (root mean square), where 0.5 was allowed and predicting no change gives 1.28. The values were 1.0 eV off, and the worst, one each of TiO₂ and ZnO, 2.5 eV. Three changes of channel on silica were 0.95 eV off, against 0.57. Six conduction edges by internal photoemission were from 0.4 eV too low to 1.4 eV too high. These figures are from before hydrogen was tethered to the anions in the melt. The channel's gap, which the barrier for electrons subtracts, is unchecked, as are the density, the permittivity and the bonds.", "properties": {}}, "caveats": ["The barriers rest on the dipoles of the film's faces, which the potential and the assumed amount of hydrogen set, and the standard errors leave that out. The potential feels no long-range field, and nothing keeps a film unpolarised. So a stack's barriers are for the film's middle, between faces whose own can differ by 2 eV. An insulator that is grown on a sheet may meet it quite differently, and its screening of the sheet's gap isn't included.", "A stack has a gap if r²SCAN gives it over 0.3 eV at its one k-point. The others are averaged in, and the mean is unsound if they are the majority.", "By our own rule, a cell is partly crystallised if its cations' strongest Bragg peak is over half a perfect crystal's. Glassy ones have 0.15 to 0.4 of it, and some lie between.", "The hybrid's gaps of these glasses can miss those of real films by about 2 eV either way. Silica's is 9.9 eV against a measured 8.9 (Afanas'ev and Stesmans, 2000).", "The quick quench leaves defects in some films, such as molecules of water, or silicon with under four anions."], "against_photoemission": "This very pair wasn't compared. In the check's HfO₂ on multilayer MoS₂, the barrier for holes is 0.19 eV above the median of 2 series of measurements (whose values span 0.2 eV). This design may miss by another amount.", "this_stack": {"electron_barrier_ev": 2.37, "hole_barrier_ev": 1.94, "r2scan_gap_at_one_k_point_ev": 2.123}, "mean_of_all_stacks": {"electron_barrier_ev": 2.424, "hole_barrier_ev": 1.885, "percent_with_a_gap": 100.0}, "partly_crystallised": false, "strongest_bragg_peak_of_the_cations": 0.224, "closest_pair_across_without_hydrogen": {"atoms": "S–O", "angstrom": 2.78}, "hydrogens_on_no_anion": 0, "oxygens_with_two_or_more_hydrogens": 0, "quench_ps": 14.1, "structure_from_learned_potential": {"lattice_angstrom": [[11.0, 0.0, 0.0], [-5.5, 9.526, 0.0], [0.0, 0.0, 24.263]], "sites_fractional": [["Mo", 0.155, 0.6548, 0.0669], ["S", 0.8217, 0.3227, 0.0025], ["S", 0.8203, 0.3198, 0.1306], ["Mo", 0.3197, 0.9866, 0.0665], ["S", 0.9881, 0.656, 0.0042], ["S", 0.988, 0.6547, 0.1313], ["Mo", 0.1552, 0.1553, 0.0669], ["S", 0.8211, 0.8205, 0.0027], ["S", 0.8192, 0.822, 0.1311], ["Mo", 0.3208, 0.4881, 0.0666], ["S", 0.9889, 0.1552, 0.0025], ["S", 0.9883, 0.1548, 0.1298], ["Mo", 0.4855, 0.82, 0.0654], ["S", 0.1549, 0.4887, 0.0025], ["S", 0.1546, 0.4886, 0.1307], ["Mo", 0.487, 0.3214, 0.0667], ["S", 0.1518, 0.9869, 0.0041], ["S", 0.1546, 0.9885, 0.1314], ["Mo", 0.6539, 0.6554, 0.0667], ["S", 0.3209, 0.3215, 0.0027], ["S", 0.3211, 0.3222, 0.1309], ["Mo", 0.8204, 0.9871, 0.0661], ["S", 0.4873, 0.6536, 0.0021], ["S", 0.4871, 0.6559, 0.1303], ["Mo", 0.6534, 0.1543, 0.0656], ["S", 0.319, 0.8206, 0.0019], ["S", 0.3214, 0.8213, 0.1306], ["Mo", 0.8209, 0.4882, 0.0672], ["S", 0.4862, 0.1545, 0.002], ["S", 0.4872, 0.1536, 0.1301], ["Mo", 0.9863, 0.8213, 0.0678], ["S", 0.6545, 0.4885, 0.003], ["S", 0.654, 0.4892, 0.1307], ["Mo", 0.9888, 0.3222, 0.0665], ["S", 0.6538, 0.9877, 0.0015], ["S", 0.6507, 0.9865, 0.1285], ["O", 0.7659, 0.929, 0.7563], ["O", 0.8134, 0.014, 0.5495], ["O", 0.0895, 0.2417, 0.5287], ["Hf", 0.1426, 0.97, 0.3043], ["O", 0.598, 0.2482, 0.5833], ["O", 0.203, 0.9651, 0.6401], ["P", 0.109, 0.604, 0.6531], ["Hf", 0.6855, 0.9086, 0.4851], ["O", 0.558, 0.0014, 0.5311], ["O", 0.2415, 0.593, 0.6748], ["O", 0.5133, 0.3948, 0.7528], ["Hf", 0.1758, 0.3496, 0.4576], ["O", 0.4605, 0.1481, 0.8173], ["O", 0.8579, 0.0604, 0.3494], ["O", 0.5808, 0.303, 0.2475], ["O", 0.227, 0.0094, 0.8793], ["Hf", 0.9291, 0.2041, 0.5882], ["Hf", 0.8169, 0.8525, 0.3597], ["P", 0.2523, 0.7392, 0.307], ["Hf", 0.4775, 0.5559, 0.3731], ["O", 0.1717, 0.645, 0.3589], ["O", 0.404, 0.8712, 0.6147], ["O", 0.0601, 0.5673, 0.7876], ["O", 0.8338, 0.8939, 0.4444], ["Hf", 0.9563, 0.5188, 0.5206], ["O", 0.5988, 0.4802, 0.6049], ["O", 0.0995, 0.622, 0.5919], ["O", 0.3082, 0.8913, 0.4211], ["O", 0.8467, 0.1802, 0.6706], ["O", 0.8024, 0.0411, 0.2257], ["P", 0.6758, 0.3922, 0.6098], ["O", 0.595, 0.5901, 0.444], ["Hf", 0.7228, 0.4945, 0.4213], ["Hf", 0.9713, 0.8046, 0.4608], ["O", 0.5029, 0.1479, 0.433], ["Hf", 0.3077, 0.4079, 0.7564], ["O", 0.6326, 0.1235, 0.3373], ["O", 0.5112, 0.8201, 0.4347], ["O", 0.1481, 0.1237, 0.2643], ["O", 0.2743, 0.2024, 0.5922], ["Hf", 0.1564, 0.0072, 0.5632], ["O", 0.5478, 0.099, 0.6931], ["O", 0.2351, 0.6241, 0.2669], ["Hf", 0.9598, 0.1151, 0.2762], ["O", 0.1459, 0.0008, 0.4819], ["O", 0.0967, 0.3366, 0.7536], ["O", 0.1112, 0.326, 0.2495], ["O", 0.8539, 0.6936, 0.3903], ["Hf", 0.9046, 0.6047, 0.8084], ["O", 0.7096, 0.094, 0.442], ["Hf", 0.5868, 0.2508, 0.7517], ["O", 0.0757, 0.038, 0.7422], ["O", 0.9302, 0.9028, 0.2908], ["Hf", 0.1902, 0.1313, 0.6746], ["O", 0.6607, 0.8775, 0.6437], ["Hf", 0.642, 0.549, 0.702], ["O", 0.7356, 0.1723, 0.7664], ["O", 0.8441, 0.2893, 0.5423], ["Hf", 0.254, 0.6855, 0.7592], ["O", 0.8538, 0.5651, 0.884], ["O", 0.6219, 0.732, 0.3393], ["O", 0.3291, 0.4501, 0.3172], ["O", 0.1795, 0.8144, 0.282], ["Hf", 0.2551, 0.6896, 0.4474], ["O", 0.0936, 0.3713, 0.6164], ["Hf", 0.5555, 0.5339, 0.5229], ["O", 0.4506, 0.8345, 0.7159], ["O", 0.4968, 0.6009, 0.7029], ["Hf", 0.287, 0.0863, 0.4204], ["O", 0.349, 0.0992, 0.3372], ["O", 0.9751, 0.4846, 0.6779], ["O", 0.3469, 0.7647, 0.5231], ["Hf", 0.8877, 0.8556, 0.7422], ["Hf", 0.5037, 0.9736, 0.3927], ["O", 0.5485, 0.4168, 0.3654], ["Hf", 0.649, 0.2231, 0.5007], ["O", 0.7854, 0.4143, 0.7714], ["O", 0.3515, 0.4235, 0.5091], ["Hf", 0.6789, 0.0148, 0.71], ["O", 0.0829, 0.7032, 0.4731], ["O", 0.7578, 0.383, 0.3573], ["O", 0.1186, 0.4987, 0.4879], ["O", 0.6748, 0.3805, 0.674], ["O", 0.2847, 0.34, 0.6769], ["Hf", 0.4624, 0.7166, 0.6485], ["O", 0.3388, 0.1197, 0.7234], ["O", 0.3099, 0.5447, 0.4156], ["Hf", 0.3445, 0.9489, 0.6894], ["Hf", 0.2162, 0.0187, 0.7997], ["O", 0.1473, 0.7368, 0.6885], ["O", 0.0052, 0.0438, 0.6241], ["Hf", 0.8259, 0.2452, 0.3811], ["O", 0.8138, 0.7511, 0.6685], ["O", 0.2822, 0.8836, 0.7719], ["O", 0.2652, 0.2446, 0.8116], ["O", 0.9208, 0.3028, 0.3009], ["O", 0.8325, 0.6079, 0.4921], ["O", 0.8191, 0.3772, 0.453], ["O", 0.0145, 0.8241, 0.7995], ["O", 0.088, 0.9441, 0.3832], ["O", 0.336, 0.5816, 0.7918], ["O", 0.0426, 0.332, 0.3905], ["O", 0.4259, 0.5761, 0.591], ["Hf", 0.9237, 0.3359, 0.7367], ["O", 0.6639, 0.7489, 0.5388], ["Hf", 0.5573, 0.2602, 0.3244], ["O", 0.8226, 0.4865, 0.5888], ["Hf", 0.2602, 0.3776, 0.5878], ["O", 0.7645, 0.6497, 0.7671], ["Hf", 0.1567, 0.4506, 0.3202], ["Hf", 0.819, 0.8612, 0.5975], ["O", 0.3265, 0.9826, 0.543], ["O", 0.9587, 0.8414, 0.5492], ["O", 0.5963, 0.3778, 0.4928], ["O", 0.4035, 0.8429, 0.3234], ["P", 0.4058, 0.9048, 0.5523], ["O", 0.2601, 0.2489, 0.4189], ["H", 0.7081, 0.9737, 0.2363], ["H", 0.8732, 0.3198, 0.2712], ["H", 0.1935, 0.3212, 0.2388], ["H", 0.5852, 0.3666, 0.2195], ["H", 0.8896, 0.591, 0.9209], ["H", 0.3385, 0.2734, 0.8389], ["H", 0.1612, 0.9666, 0.9089], ["H", 0.483, 0.1232, 0.8522]]}, "structure_after_r2scan": {"lattice_angstrom": [[11.0, 0.0, 0.0], [-5.5, 9.526, 0.0], [0.0, 0.0, 24.263]], "sites_fractional": [["Mo", 0.1389, 0.6232, 0.0697], ["S", 0.8053, 0.29, 0.0053], ["S", 0.8043, 0.2884, 0.1343], ["Mo", 0.3048, 0.9557, 0.0692], ["S", 0.9715, 0.6232, 0.0067], ["S", 0.9718, 0.6226, 0.1346], ["Mo", 0.1394, 0.1236, 0.0695], ["S", 0.8054, 0.7903, 0.0053], ["S", 0.8036, 0.7903, 0.1346], ["Mo", 0.3049, 0.456, 0.0691], ["S", 0.9721, 0.1235, 0.0053], ["S", 0.9741, 0.1236, 0.1334], ["Mo", 0.4704, 0.7889, 0.0683], ["S", 0.138, 0.4564, 0.0051], ["S", 0.1392, 0.4571, 0.1338], ["Mo", 0.4711, 0.2891, 0.0693], ["S", 0.1364, 0.9548, 0.006], ["S", 0.139, 0.9565, 0.1342], ["Mo", 0.6382, 0.624, 0.0693], ["S", 0.3051, 0.2894, 0.0047], ["S", 0.3055, 0.2902, 0.1339], ["Mo", 0.8049, 0.9566, 0.0697], ["S", 0.4715, 0.6221, 0.0044], ["S", 0.4708, 0.6234, 0.1335], ["Mo", 0.6378, 0.1227, 0.0692], ["S", 0.3036, 0.7891, 0.0044], ["S", 0.3058, 0.7899, 0.1337], ["Mo", 0.8048, 0.4556, 0.07], ["S", 0.4712, 0.1227, 0.0047], ["S", 0.4709, 0.122, 0.1336], ["Mo", 0.9704, 0.7895, 0.0705], ["S", 0.6386, 0.4564, 0.0053], ["S", 0.6377, 0.4573, 0.1331], ["Mo", 0.972, 0.2902, 0.0697], ["S", 0.6388, 0.9567, 0.0046], ["S", 0.635, 0.9539, 0.1325], ["O", 0.7688, 0.9395, 0.7553], ["O", 0.8155, 0.0226, 0.5486], ["O", 0.0955, 0.2412, 0.5282], ["Hf", 0.1495, 0.9777, 0.3006], ["O", 0.6017, 0.2547, 0.5829], ["O", 0.2071, 0.9777, 0.6376], ["P", 0.1138, 0.6138, 0.6513], ["Hf", 0.6917, 0.9163, 0.4838], ["O", 0.5608, 0.009, 0.5294], ["O", 0.2458, 0.6025, 0.6734], ["O", 0.5162, 0.4053, 0.7512], ["Hf", 0.1804, 0.3541, 0.4581], ["O", 0.4619, 0.1557, 0.816], ["O", 0.8677, 0.0693, 0.3478], ["O", 0.5875, 0.3044, 0.2472], ["O", 0.2286, 0.0248, 0.8784], ["Hf", 0.9339, 0.2124, 0.5878], ["Hf", 0.8296, 0.8624, 0.3584], ["P", 0.2539, 0.7432, 0.3069], ["Hf", 0.4866, 0.5665, 0.3719], ["O", 0.1719, 0.6527, 0.3592], ["O", 0.408, 0.8826, 0.6133], ["O", 0.0604, 0.5776, 0.7853], ["O", 0.8403, 0.9022, 0.4435], ["Hf", 0.961, 0.5245, 0.5199], ["O", 0.6031, 0.4875, 0.604], ["O", 0.1039, 0.634, 0.5905], ["O", 0.3123, 0.8978, 0.4201], ["O", 0.8531, 0.1921, 0.6698], ["O", 0.7992, 0.0582, 0.2269], ["P", 0.6798, 0.3991, 0.6092], ["O", 0.6005, 0.5984, 0.4433], ["Hf", 0.7288, 0.5022, 0.4201], ["Hf", 0.9741, 0.8103, 0.4611], ["O", 0.507, 0.1548, 0.431], ["Hf", 0.3144, 0.4225, 0.7548], ["O", 0.6373, 0.1285, 0.3369], ["O", 0.5133, 0.8237, 0.4344], ["O", 0.1528, 0.1248, 0.2574], ["O", 0.283, 0.2169, 0.592], ["Hf", 0.1616, 0.0241, 0.5607], ["O", 0.5509, 0.1081, 0.6925], ["O", 0.2381, 0.6264, 0.2683], ["Hf", 0.9637, 0.1199, 0.2738], ["O", 0.1507, 0.0052, 0.4796], ["O", 0.102, 0.3519, 0.7525], ["O", 0.123, 0.3289, 0.2545], ["O", 0.8605, 0.7003, 0.3901], ["Hf", 0.9067, 0.6159, 0.808], ["O", 0.7145, 0.0995, 0.441], ["Hf", 0.5891, 0.2599, 0.7507], ["O", 0.0788, 0.0468, 0.7402], ["O", 0.9357, 0.9104, 0.288], ["Hf", 0.195, 0.1422, 0.6732], ["O", 0.6657, 0.8898, 0.6426], ["Hf", 0.6466, 0.5592, 0.701], ["O", 0.7402, 0.1848, 0.7652], ["O", 0.8472, 0.2947, 0.5412], ["Hf", 0.2569, 0.6968, 0.7575], ["O", 0.8585, 0.5812, 0.8841], ["O", 0.634, 0.7424, 0.3393], ["O", 0.3441, 0.4624, 0.3146], ["O", 0.1839, 0.8191, 0.2803], ["Hf", 0.2576, 0.6949, 0.4463], ["O", 0.098, 0.3874, 0.6109], ["Hf", 0.5628, 0.543, 0.5218], ["O", 0.453, 0.8443, 0.7146], ["O", 0.5022, 0.6119, 0.702], ["Hf", 0.29, 0.0912, 0.4178], ["O", 0.3531, 0.1063, 0.335], ["O", 0.9797, 0.4949, 0.6763], ["O", 0.3467, 0.774, 0.5222], ["Hf", 0.89, 0.8655, 0.742], ["Hf", 0.5079, 0.9784, 0.392], ["O", 0.5562, 0.426, 0.3643], ["Hf", 0.6523, 0.2302, 0.4999], ["O", 0.7863, 0.4254, 0.7715], ["O", 0.3576, 0.4387, 0.508], ["Hf", 0.6844, 0.0278, 0.7088], ["O", 0.084, 0.7058, 0.4712], ["O", 0.7624, 0.3887, 0.3568], ["O", 0.1255, 0.5049, 0.4885], ["O", 0.6795, 0.3892, 0.6734], ["O", 0.2846, 0.3514, 0.6759], ["Hf", 0.4683, 0.7291, 0.648], ["O", 0.3426, 0.1304, 0.7219], ["O", 0.3085, 0.5479, 0.4105], ["Hf", 0.3469, 0.9591, 0.6873], ["Hf", 0.2184, 0.0288, 0.7983], ["O", 0.1525, 0.7476, 0.6865], ["O", 0.009, 0.0569, 0.6228], ["Hf", 0.8319, 0.252, 0.3804], ["O", 0.8174, 0.7624, 0.6681], ["O", 0.2842, 0.8939, 0.7703], ["O", 0.267, 0.2551, 0.8093], ["O", 0.9304, 0.3151, 0.3015], ["O", 0.8346, 0.6157, 0.4927], ["O", 0.8238, 0.3848, 0.4524], ["O", 0.0182, 0.8349, 0.799], ["O", 0.0912, 0.9542, 0.3797], ["O", 0.3403, 0.5945, 0.7903], ["O", 0.0459, 0.3346, 0.3922], ["O", 0.4335, 0.5886, 0.5908], ["Hf", 0.9287, 0.3508, 0.7369], ["O", 0.6712, 0.7577, 0.5382], ["Hf", 0.5631, 0.2666, 0.3243], ["O", 0.8265, 0.4921, 0.5879], ["Hf", 0.2672, 0.3913, 0.5873], ["O", 0.7674, 0.6601, 0.7666], ["Hf", 0.1692, 0.458, 0.3238], ["Hf", 0.8246, 0.8718, 0.5966], ["O", 0.3318, 0.9959, 0.5417], ["O", 0.9655, 0.8534, 0.5488], ["O", 0.6005, 0.3848, 0.4918], ["O", 0.4056, 0.8467, 0.3233], ["P", 0.4082, 0.9151, 0.5507], ["O", 0.2678, 0.2569, 0.4191], ["H", 0.7061, 0.0094, 0.2425], ["H", 0.886, 0.3379, 0.2722], ["H", 0.2044, 0.3211, 0.2446], ["H", 0.6012, 0.3743, 0.2202], ["H", 0.8933, 0.5865, 0.9209], ["H", 0.3304, 0.2823, 0.8404], ["H", 0.1611, 0.9829, 0.9076], ["H", 0.4827, 0.1334, 0.8519]]}, "definitions": "The barrier for holes is the channel's valence edge less the insulator's, and that for electrons is the insulator's conduction edge less the channel's. By our own rule, the glass's valence edge passes over one filled level for every 20 anions, which in oxides usually puts it 0.2 to 0.7 eV under the highest, and with nitrogen can put it further. Its conduction edge passes over up to as many empty levels that are spread over fewer than ten atoms.", "run_times": ["r²SCAN and HSE06 on the channel in our DFT code, 2 runs (3 to 12 atoms): 8 to 30 s each on 16 vCPUs (AMD EPYC, Intel Xeon).", "melt, quench and vibrations of the glass with PET-MAD, 6 runs (110 atoms): 2,249 to 2,726 s each on 4 vCPUs (AMD EPYC).", "r²SCAN relaxation of the glass in our DFT code, 6 runs (110 atoms): 255 to 842 s each on 16 vCPUs (AMD EPYC).", "levels of the glass in our DFT code, once with HSE06 and twice with dielectric-dependent PBE0, 6 runs (110 atoms): 584 to 987 s each on 16 vCPUs (AMD EPYC, Intel Xeon).", "melt and quench of the film with PET-MAD, 16 runs (125 atoms): 1,835 to 2,173 s each on 4 vCPUs (AMD EPYC).", "relaxation of the sheet on the film with PET-MAD and D3, 16 runs (161 atoms): 470 to 1,150 s each on 4 vCPUs (AMD EPYC).", "r²SCAN+rVV10 relaxation of the stack in our DFT code, 16 runs (161 atoms): 101 to 200 s each on 16 vCPUs (AMD EPYC, Intel Xeon)."]}